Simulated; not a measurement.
{"formula": "Rb2CrSnBr6", "space_group": "I4/mmm", "property": "Mössbauer parameters", "of": {"nucleus": "119Sn"}, "method": {"name": "r²SCAN+rVV10", "program": "dft", "known_error": "In our tests its isomer shifts missed 27 measured ones by 0.12 mm/s on average, and its splittings were typically a quarter off, and too large for tin(II)."}, "notes": ["The parameters are for atoms at rest. Velocities are for the γ ray of 23.87 keV. They are calculated without the U, on the structure and in the magnetic order that r²SCAN+U+rVV10 gave. The splitting has the sign of eQVzz, for the excited level's tabulated quadrupole moment Q of −132 mb (Stone, IAEA, INDC(NDS)-0833, 2021).", "The hyperfine field rests on the calculated magnetic order, leaves out its orbital and dipolar parts, and isn't given as a value. At Sb in Pd₂MnSb it was 15% too large (Phys. Rev. C 13, OSTI 7362589).", "The isomer shift is against CaSnO₃ or SnO₂, from the density at the nucleus by a straight line that is fitted to the measured shifts of 27 sites. How well it ranks similar crystals hasn't been tested.", "Spin–orbit coupling is left out, which can move the gradients at and beside Sn. In our tests it moved some heavy elements' by next to nothing, and Bi's in Bi₂Se₃ by over half.", "The gradients are those of the magnetic state, whose order, uneven filling of the orbitals or slight distortion can give a site a gradient or an asymmetry that the structure's symmetry forbids.", "The remaining notes are on the crystal's structure and ground state.", "r²SCAN+U+rVV10 can choose the wrong magnetic order, or give one to a crystal that really has none.", "With a U, an order of the d orbitals can distort a crystal far more than it really does."], "caution": "The crystal's structure or ground state is in some doubt; see the notes after the results.", "structure": {"cell": {"a": 7.822, "c": 10.86}, "sites": [["Rb", "4d", 0, 0.5, 0.25], ["Cr", "2a", 0, 0, 0], ["Sn", "2b", 0, 0, 0.5], ["Br", "4e", 0, 0, 0.2352], ["Br", "8h", 0.2409, 0.2409, 0]], "relaxed_in": "r²SCAN+U+rVV10 (U = 1 eV on Cr)", "starting_structure": "a calculated one from the Open Quantum Materials Database"}, "values": {"sites": {"Sn": {"isomer_shift_mm_per_s": 3.96, "quadrupole_splitting_mm_per_s": -0.28, "Vzz_1e21_V_per_m2": 3.37, "asymmetry": 0, "Vzz_axis": "along c (towards a neighbouring Br)", "contact_hyperfine_field_T": null}}}, "ground_state": {"method": "r²SCAN+U+rVV10", "program": "dft", "energy_above_hull_meV_per_atom": 54, "magnetic_order": "antiferromagnetic"}, "notes_on_the_results": {"notes": ["At Sn, a coarser mesh of k-points changes the quadrupole splitting by 0.02 mm/s.", "At Sn the calculation gives a contact hyperfine field of size 31.0 T.", "By Löwdin's projections, Sn's valence shell holds 1.88 s and 1.56 p electrons, of which the p orbital along the axis of Vzz holds 0.50 electrons, and the two across it 0.53 each on average. These counts move charge from anions to cations, so they compare only between sites with like neighbours, and to about 0.03 electron. In our tests an imbalance of under 0.2 electron followed the gradient poorly. In a few test crystals an s electron was worth about +3.6 mm/s of shift, and a p electron −0.4.", "The remaining notes are on the crystal's structure and ground state.", "The crystal's relaxation began in space group Fm-3m with 10 atoms in the primitive cell, and didn't keep that symmetry.", "Against the structure on which the magnetic orders were first compared, the lowest one's relaxation strains the crystal by up to 1.1% and shifts atoms by up to 0.04 Å.", "The electrons with a U may settle in several states, and this is the lowest that a search found in this cell.", "The crystal comes out as a metal with its U, which suits insulators: a U favours moments, and an order of charges or orbitals that would open a gap can be missed."]}, "run_times": {"this_property": ["r²SCAN+rVV10 single point (20 atoms, 3×3×3 k-mesh, spin-polarised): 1.7 min on 4 vCPUs (Intel Xeon).", "r²SCAN+rVV10 single point, 2 runs (20 atoms, 150 k-points, spin-polarised): 67 to 90 s each on 16 vCPUs (Intel Xeon).", "r²SCAN+rVV10 single point with electric field gradients, 2 runs (20 atoms, spin-polarised): 38 s (256 k-points) and 67 s (150 k-points) on 16 vCPUs (Intel Xeon).", "Together these used 77 vCPU-minutes."]}}